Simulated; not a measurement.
{"formula": "Li2MnN2", "space_group": "P-3m1", "property": "orbital make-up of the electronic states", "method": {"name": "r²SCAN, with Löwdin's projections of the states", "program": "our DFT code", "known_error": "In our tests on 61 crystals, our DFT code and VASP agreed within 0.05 eV on a centre and 1 point on a share nine times in ten, but another choice of orbitals often changes a share by 10 to 60% of itself, and typically moves a centre by 0.1 eV, or by 0.3 for an early metal's d and 0.7 for a metal's p."}, "notes": ["Our DFT code projects the states on free atoms' orbitals, made orthogonal by Löwdin's method, and our own script averages over energy, so counts and shares are approximate.", "A shell's centre is the mean energy of the middle 80% of its filled states, over all its element's atoms, and its marks are the means around their 10% and 90% points. Its count includes its share of the bonds, so a formally empty shell has one too.", "What a shell has below the lowest energy that is counted, as in the 2s bands of N, O and F, is left out, so its count can be short.", "Energies are from the valence-band top, and states are counted down to −12 eV. A shell may have gaps between its marks, so its centre is a mean and needn't be a level. Weight in a distant band can pull a mark far out, and the centre too.", "The shares of the highest filled and the lowest empty state are means over any states that are degenerate with them. Those within 0.3 eV can differ, since a flatter band nearby can outweigh that state.", "The rest of the states lies in shells that aren't named, such as most elements' outer s, or in no orbital, as between the atoms. Most metals' empty p shells aren't projected on, so their neighbours' counts and shares take in part of that weight.", "The remaining notes are on the crystal's structure and ground state.", "r²SCAN can choose the wrong magnetic order, or give one to a crystal that really has none."], "caution": "The crystal's structure or ground state is in some doubt; see the notes after the results.", "structure": {"cell": {"a": 2.987, "c": 5.325}, "sites": [["Li", "2d", "1/3", "2/3", 0.3599], ["Mn", "1a", 0, 0, 0], ["N", "2d", "1/3", "2/3", 0.7961]], "relaxed_in": "r²SCAN", "starting_structure": "a calculated one from the Materials Project"}, "values": {"filled_shells": {"Mn 3d": {"electrons_per_atom": 5.0, "centre_eV": -3.29, "lower_mark_eV": -5.2, "upper_mark_eV": -1.2}, "N 2p": {"electrons_per_atom": 4.5, "centre_eV": -3.0, "lower_mark_eV": -5.1, "upper_mark_eV": -0.8}}, "shares_within_0.3_eV_of_the_valence_band_top_percent": {"N 2p": 89, "Mn 3d": 9, "the rest": 2}, "shares_within_0.3_eV_of_the_conduction_band_bottom_percent": {"Mn 3d": 78, "N 2p": 15, "the rest": 7}, "shares_of_the_highest_filled_state_percent": {"N 2p": 98, "the rest": 1}, "shares_of_the_lowest_empty_state_percent": {"Mn 3d": 81, "N 2p": 10, "the rest": 9}}, "ground_state": {"method": "r²SCAN", "program": "our DFT code", "energy_above_hull_meV_per_atom": 0, "magnetic_order": "antiferromagnetic"}, "notes_on_the_results": {"notes": ["The remaining notes are on the crystal's structure and ground state.", "A non-collinear magnetic order, of which none was calculated, is likely to be lower.", "In its magnetic order, a distortion shifts atoms by up to 0.01 Å, which is averaged out in the structure that is given.", "Without a U, the gap in r²SCAN of a compound with moments on an open d shell can be several times too narrow."]}, "run_times": {"this_property": ["Our DFT code, r²SCAN single point with density of states (20 atoms, 5×5×5 k-mesh, 11×11×11 k-mesh for the density of states, spin-polarised): 42 s on 16 vCPUs (AMD EPYC)."]}}